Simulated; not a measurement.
{"formula": "CePaMoO6", "space_group": "P-31c", "property": "a calculation that gave no result", "of": {"calculation": "a fit to the energies of spin orders", "settings": {"transition": "Curie"}}, "method": {"name": "a fit to the energies of spin orders, for the crystal as relaxed in r²SCAN+U (U = 1 eV on Ce and 2.7 eV on Mo)", "program": "The DFT code for the ground state"}, "notes": ["The remaining notes are on the crystal's structure and ground state.", "Few compounds of Pa have been made, so a missing competing phase is likelier than usual.", "The gap in r²SCAN+U may be too narrow, but a U on Mo or W can also open a gap in a crystal that is really a metal.", "r²SCAN+U can choose the wrong magnetic order, or give one to a crystal that really has none."], "structure": {"cell": {"a": 5.567, "c": 9.682}, "sites": [["Ce", "2b", 0, 0, 0], ["Pa", "2c", "1/3", "2/3", 0.25], ["Mo", "2d", "2/3", "1/3", 0.25], ["O", "12i", 0.0092, 0.3454, 0.6342]], "relaxed_in": "r²SCAN+U (U = 1 eV on Ce and 2.7 eV on Mo)", "starting_structure": "a calculated one from the Alexandria database"}, "ground_state": {"method": "r²SCAN+U", "program": "dft", "energy_above_hull_meV_per_atom": 169, "magnetic_order": "ferromagnetic"}, "notes_on_the_results": {"notes": ["The calculation in r²SCAN+U (U = 1 eV on Ce and 2.7 eV on Mo) gave no ordering temperature. The couplings were to be fitted to the energies of collinear orders. 12 runs were made, in cells of up to 36 atoms, of which 10 are left out, for moments that changed their sizes or directions. The k-meshes have 45 to 75 points. That leaves too few to fix the couplings, so there are no values. Spins that turn over or change size with their order don't follow a Heisenberg model."]}, "run_times": {"this_calculation": ["r²SCAN+U single point, 5 runs (18 atoms, 75 k-points, spin-polarised): 71 s to 3.1 min each on 4 vCPUs (Intel Xeon), summing to 9.1 min.", "r²SCAN+U single point, 7 runs (36 atoms, 45 k-points, spin-polarised): 1.7 to 5.0 min each on 16 vCPUs (Intel Xeon), summing to 23 min.", "Together these used 6.8 vCPU-hours."]}}